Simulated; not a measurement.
{"formula": "Y4Al2O9", "space_group": "P2_1/c", "property": "point defect", "of": {"defect": "interstitial Al"}, "method": {"name": "r²SCAN supercell at one k-point, searched from several starting structures in PBEsol, corrected for its size, and set against HSE06's band edges", "program": "VASP 6.6.1, with our DFT code for the band edges and the permittivity, and pydefect 0.10.1 for the correction", "known_error": "This sort of defect wasn't checked systematically, but donors' levels deeper than 0.1 eV were 0.4 eV from measured ones on average, and anion vacancies' 0.6 eV; formation energies were 0.5 eV off for Schottky and Frenkel pairs, nearly all in halides, and a like calculation of neutral oxygen vacancies was 0.8 eV off."}, "notes": ["Charges from +3 to −3 were calculated, in a supercell of 120 atoms whose images lie 11.2 Å apart. There, at one mean-value k-point, away from Γ, VASP relaxed 16 defect structures with PBEsol, and then, with r²SCAN, the best at each charge that the defect held. A relaxation stops, often at its first step in the second functional, once it is predicted to gain under 4 meV more in the first or 8 meV in the second, and that gain is counted. One that runs out of steps may have up to 50 meV left. The size correction (after Kumagai and Oba) uses a static permittivity of 12.4 to 14.3 by axis.", "The remaining notes are on the crystal's structure and ground state.", "The gap in r²SCAN is typically 20 to 30% too narrow, by our tests."], "caution": "Some of these results are doubtful; see the notes after them.", "structure": {"cell": {"a": 7.347, "b": 10.415, "c": 11.135, "beta": 108.35}, "sites": [["Y", "4e", 0.0852, 0.117, 0.4117], ["Y", "4e", 0.2321, 0.6118, 0.7131], ["Y", "4e", 0.2764, 0.0941, 0.8051], ["Y", "4e", 0.4092, 0.6326, 0.0587], ["Al", "4e", 0.0883, 0.6801, 0.3842], ["Al", "4e", 0.4551, 0.1748, 0.1243], ["O", "4e", 0.0258, 0.5244, 0.3293], ["O", "4e", 0.0332, 0.2286, 0.7477], ["O", "4e", 0.1134, 0.7366, 0.5366], ["O", "4e", 0.1891, 0.0033, 0.6064], ["O", "4e", 0.3185, 0.7228, 0.3824], ["O", "4e", 0.3218, 0.2366, 0.9779], ["O", "4e", 0.3334, 0.0002, 0.3911], ["O", "4e", 0.4329, 0.0104, 0.1414], ["O", "4e", 0.4759, 0.2418, 0.7659]], "relaxed_in": "r²SCAN", "starting_structure": "a calculated one from the Materials Project"}, "values": {"host_band_gap_eV": 6.13, "stable_charges": [3, 1, 0, -3], "further_charges_may_be_stable": true, "transition_levels": [{"charges": "+3/+1", "above_valence_band_eV": 4.68, "below_conduction_band_eV": 1.45}, {"charges": "+1/0", "above_valence_band_eV": 5.49, "below_conduction_band_eV": 0.64}, {"charges": "0/-3", "above_valence_band_eV": 5.63, "below_conduction_band_eV": 0.49}], "formation_energy_with_fermi_level_at_valence_band_top_eV": {"+3": -11.0, "+1": -1.64, "0": 3.85, "-1": 9.48, "-2": 15.21, "-3": 20.75}, "formation_energy_with_fermi_level_in_mid_gap_eV": -1.81, "growth_for_these_energies": {"favours_the_defect": "most", "chemical_potentials_from_elements_at_0_K_eV": {"Al": -0.19}, "in_equilibrium_with": ["the phases into which the crystal would decompose, in its place", "solid YAlO₃ from the Materials Project", "solid YAl₂ from the Materials Project"]}, "opposite_growth": {"chemical_potentials_from_elements_at_0_K_eV": {"Al": -6.86}, "in_equilibrium_with": ["the phases into which the crystal would decompose, in its place", "O₂ gas at 1000 K and 1 bar", "solid Y₂O₃ from the Materials Project"], "adds_to_formation_energy_eV": 6.67}, "unpaired_electrons": {"+3": 0, "+1": 0, "0": 1, "-3": 0}, "capture_of_a_carrier": {"charge_before": 0, "captures": "hole", "zero_phonon_line_eV": 5.49, "relaxation_energy_eV": 1.19, "mean_phonon_energy_meV": 64, "huang_rhys_factor": 18.4, "classical_barrier_to_nonradiative_capture_eV": 3.88, "emission_peak_if_radiative_eV": 4.3, "emission_width_at_300_K_eV": 0.71}}, "ground_state": {"method": "r²SCAN", "program": "our DFT code", "energy_above_hull_meV_per_atom": 22, "magnetic_order": "none"}, "notes_on_the_results": {"notes": ["Aligned by the mean electrostatic potential, HSE06's valence-band top lies 0.77 eV below r²SCAN's, and its conduction-band bottom 0.21 eV above r²SCAN's, whose gap is 5.14 eV with the supercell's settings. Unless it is said below, a deep level stays put while those edges move, so its depth changes by that edge's shift.", "The level (+3/+1) is where those two charges cross, but the charge +2 may be stable between them, since the search for a trapped electron found only one that has at most a quarter of its orbital on any one atom, and whose depth this method can't give. The charge of +1 may not be stable at all, since the state at a charge of +2 may lie lower. The level (0/−3) takes more than one electron at once, but there the charge −1 lies 0.00 eV higher and −2 lies 0.10 eV higher, so near that a negative U isn't shown.", "At a charge of +3, it has 5 O at 1.76 to 1.95 Å. At a charge of +1, it has 3 O at 1.83 to 1.88 Å. At a charge of 0, with one unpaired electron, it has 3 O at 1.88 to 1.94 Å, and one O atom has moved 0.8 Å away from it. At a charge of −3, it has 1 O at 2.03 Å and 1 Al at 2.37 Å, and one O atom has moved 0.8 Å away from it.", "At a charge of −1 it or the atoms near it can rearrange, but the best such structure that was found misses being stable by 0.00 eV where it comes nearest: it has 2 O at 1.92 to 2.01 Å.", "These energies put the crystal 22 meV per atom above its competing phases of other formulas, which is within the functional's error, so it is taken as level with them, which narrows the chemical potentials' range or fixes them. From its element at 0 K, whatever else that would form, it costs 0.19 eV less.", "At a charge of 0 the defect can capture a hole from the valence-band top, which frees 5.49 eV. The atoms then move, by 2.4 amu^½ Å in mass-weighted distance, and give 1.19 eV to phonons, so the emission peaks at 4.30 eV. Of that relaxation, 0.36 eV is the correction for the cell's size, mostly for the ions' polarisation beyond it. The motion and its forces are only those within the cell. By the forces that set off that motion, the phonons' mean energy is 64 meV, and so the Huang–Rhys factor is 18. That makes the band 0.65 eV wide at half its height in the cold, and 0.71 eV at 300 K. The two states' parabolas cross 3.9 eV up, which is the classical barrier to capture without light. Any error in HSE06's gap passes into these energies. Stiff modes rule the phonons' mean energy, so the Huang–Rhys factor is a lower bound. The hole is taken from its band's edge, though by this method it first traps itself in this crystal, by 0.97 eV, which would lower the zero-phonon line by as much. In our tests in GaN, this method's emission peaks were 0.15 to 0.9 eV too low.", "These further numbers aren't settled. A state at a charge of +2 isn't counted, since a carrier might trap itself more deeply. If it is counted, then by r²SCAN's own states, at +3, +2, +1, 0, −1, −2 and −3, the metastable (+3/+2) lies 1.14 eV below the conduction-band bottom. At a charge of +2 the search for a trapped electron found one that is bound by 1.38 eV, but only 14% of it lies on its leading atom. The distortion that traps the electron costs 1.87 eV, so that its light would peak at 2.88 eV.", "O₂ is taken as no richer than at 1000 K and 1 bar, and all else is at 0 K. With the Fermi level less than 3.67 eV above the valence-band top its energy is below zero, so it would form until it had pushed the Fermi level back.", "By this method, the last electron at a charge of −3 is bound hardly more deeply, if at all, than one that traps itself in the perfect crystal, which gains perhaps 0.42 eV with its self-interaction avoided. So it may belong or pass to the host, and that charge may not be stable. Each charge's spin was chosen in PBEsol, at a k-point that splits degenerate levels, so a higher one may be the true one. Only its likeliest places were calculated, so a lower one may have been missed. Only the nearest neighbours are listed, so longer bonds may be left out. HSE06 often makes so wide a gap too narrow, by a few tenths of an eV or, in the widest, by over 2 eV, so levels may lie further from one edge or both than is given, and one just inside the true gap may be missed. The edges' error also passes into the formation energies of charged states, and of those with a shallow or localised carrier.", "Another form of this crystal is 2 meV per atom lower, so this one may be unstable to a distortion that this supercell can't hold."]}, "run_times": {"this_property": ["Our DFT code, r²SCAN single point (60 atoms, 12 k-points): 17 s on 16 vCPUs (AMD EPYC).", "Our DFT code, HSE06 single point with band energies (60 atoms, 6 k-points, bands at 1 k-point): 2.3 min on 32 vCPUs (AMD EPYC).", "Our DFT code, r²SCAN single point with band energies (60 atoms, 36 k-points, bands at 4 k-points): 21 s on 16 vCPUs (AMD EPYC).", "Our DFT code, r²SCAN DFPT Γ-point phonons, permittivity and Born charges with their ground state (60 atoms, 12 k-points, further k-points of its own for the field's response): 6.9 min on 16 vCPUs (AMD EPYC).", "pydefect, finite-size charge corrections, 28 runs: 2 to 8 s each on 4 vCPUs, summing to 90 s.", "Its runs, timed or not, include those on the perfect crystal, and any on an element, but not those behind its hull of competing phases."]}}